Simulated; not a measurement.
{"formula": "Sr5Al2F16", "space_group": "Ccce", "property": "shifts of the vibrations at Γ with pressure", "method": {"name": "harmonic modes at Γ, from force constants by perturbation theory in r²SCAN, in cells with 2% less and more volume, with the shape and atoms relaxed", "program": "The DFT code, with our own scripts for the modes and their slopes", "known_error": "In our tests on 14 insulators without moments, half of 62 measured slopes, all under 10 cm⁻¹ per GPa, were met within 0.4, and nine in ten within 1.1."}, "notes": ["A Grüneisen parameter is −d ln ν/d ln V, and a slope is that times the frequency over the bulk modulus, both at zero pressure and 0 K.", "A line whose frequency is imaginary or zero is given no shift.", "Under 50 cm⁻¹ neither a Grüneisen parameter nor a slope counts as a value, since a small error in the forces can change them much.", "In our tests, two codes' Grüneisen parameters differed by up to 0.15 for lines above 170 cm⁻¹, and mostly by up to 0.4 for those from 90 to 150, and none under 90 was compared. For a line near 90 cm⁻¹ that pressure softens fast, they were −5.9 and −4.4.", "Polar modes are taken at their transverse frequencies.", "A negative frequency is an imaginary one.", "The remaining notes are on the crystal's structure and ground state.", "The gap of a halide in r²SCAN is typically 25 to 35% too narrow, by our tests."], "caution": "Some of these results are doubtful; see the notes after them.", "values": {"highest_mode_slope_cm-1_per_GPa": 7.6, "highest_mode_gruneisen_parameter": 0.77, "least_gruneisen_parameter_of_modes_from_50_cm-1": -1.0, "modes": [{"frequency_cm-1": -18, "symmetry": "B3g", "allowed_in": "Raman", "gruneisen_parameter": null, "slope_cm-1_per_GPa": null, "kinetic_energy_and_motion": "F 85%; turns AlF₆ groups"}, {"frequency_cm-1": 32, "symmetry": "B2g", "allowed_in": "Raman", "gruneisen_parameter": null, "slope_cm-1_per_GPa": null, "kinetic_energy_and_motion": "F 77%, Sr 19%"}, {"frequency_cm-1": 45, "symmetry": "B2u", "allowed_in": "infrared", "gruneisen_parameter": null, "slope_cm-1_per_GPa": null, "kinetic_energy_and_motion": "Sr 55%, F 40%"}, {"frequency_cm-1": 56, "symmetry": "B3u", "allowed_in": "infrared", "gruneisen_parameter": 0.3, "slope_cm-1_per_GPa": 0.2, "kinetic_energy_and_motion": "Sr 48%, F 44%"}, {"frequency_cm-1": 56, "symmetry": "B3g", "allowed_in": "Raman", "gruneisen_parameter": -0.3, "slope_cm-1_per_GPa": -0.3, "kinetic_energy_and_motion": "Sr 77%, F 20%"}, {"frequency_cm-1": 73, "symmetry": "B2g", "allowed_in": "Raman", "gruneisen_parameter": -0.7, "slope_cm-1_per_GPa": -0.7, "kinetic_energy_and_motion": "Sr 83%, F 16%"}, {"frequency_cm-1": 80, "symmetry": "B2u", "allowed_in": "infrared", "gruneisen_parameter": 0.8, "slope_cm-1_per_GPa": 1.0, "kinetic_energy_and_motion": "Sr 72%, F 27%"}, {"frequency_cm-1": 80, "symmetry": "B3u", "allowed_in": "infrared", "gruneisen_parameter": -0.5, "slope_cm-1_per_GPa": -0.6, "kinetic_energy_and_motion": "Sr 52%, F 44%"}, {"frequency_cm-1": 81, "symmetry": "Ag", "allowed_in": "Raman", "gruneisen_parameter": 0.0, "slope_cm-1_per_GPa": 0.0, "kinetic_energy_and_motion": "Sr 60%, F 32%"}, {"frequency_cm-1": 86, "symmetry": "B3u", "allowed_in": "infrared", "gruneisen_parameter": 1.1, "slope_cm-1_per_GPa": 1.4, "kinetic_energy_and_motion": "Sr 73%, F 25%"}, {"frequency_cm-1": 87, "symmetry": "B2g", "allowed_in": "Raman", "gruneisen_parameter": 1.7, "slope_cm-1_per_GPa": 2.1, "kinetic_energy_and_motion": "Sr 52%, F 41%"}, {"frequency_cm-1": 96, "symmetry": "B3g", "allowed_in": "Raman", "gruneisen_parameter": 0.2, "slope_cm-1_per_GPa": 0.3, "kinetic_energy_and_motion": "F 64%, Sr 24%; shifts AlF₆ groups"}, {"frequency_cm-1": 101, "symmetry": "B2u", "allowed_in": "infrared", "gruneisen_parameter": -0.8, "slope_cm-1_per_GPa": -1.1, "kinetic_energy_and_motion": "F 57%, Sr 40%"}, {"frequency_cm-1": 101, "symmetry": "B1u", "allowed_in": "infrared", "gruneisen_parameter": 0.5, "slope_cm-1_per_GPa": 0.7, "kinetic_energy_and_motion": "Sr 79%, F 18%"}, {"frequency_cm-1": 103, "symmetry": "Au", "allowed_in": "neither Raman nor infrared", "gruneisen_parameter": 1.7, "slope_cm-1_per_GPa": 2.5, "kinetic_energy_and_motion": "Sr 61%, F 35%"}, {"frequency_cm-1": 106, "symmetry": "B1g", "allowed_in": "Raman", "gruneisen_parameter": 1.4, "slope_cm-1_per_GPa": 2.1, "kinetic_energy_and_motion": "Sr 90%"}, {"frequency_cm-1": 106, "symmetry": "B3g", "allowed_in": "Raman", "gruneisen_parameter": 1.2, "slope_cm-1_per_GPa": 1.8, "kinetic_energy_and_motion": "Sr 88%"}, {"frequency_cm-1": 106, "symmetry": "B3u", "allowed_in": "infrared", "gruneisen_parameter": -1.0, "slope_cm-1_per_GPa": -1.6, "kinetic_energy_and_motion": "F 78%, Sr 21%; turns AlF₆ groups"}, {"frequency_cm-1": 115, "symmetry": "B1g", "allowed_in": "Raman", "gruneisen_parameter": 0.3, "slope_cm-1_per_GPa": 0.5, "kinetic_energy_and_motion": "F 97%; turns AlF₆ groups"}, {"frequency_cm-1": 122, "symmetry": "B3g", "allowed_in": "Raman", "gruneisen_parameter": 1.0, "slope_cm-1_per_GPa": 1.8, "kinetic_energy_and_motion": "Sr 59%, F 35%"}, {"frequency_cm-1": 122, "symmetry": "B1u", "allowed_in": "infrared", "gruneisen_parameter": 0.4, "slope_cm-1_per_GPa": 0.7, "kinetic_energy_and_motion": "F 96%; turns AlF₆ groups"}, {"frequency_cm-1": 125, "symmetry": "B2g", "allowed_in": "Raman", "gruneisen_parameter": 2.8, "slope_cm-1_per_GPa": 5.1, "kinetic_energy_and_motion": "F 49%, Sr 45%"}, {"frequency_cm-1": 126, "symmetry": "B3u", "allowed_in": "infrared", "gruneisen_parameter": 1.4, "slope_cm-1_per_GPa": 2.6, "kinetic_energy_and_motion": "Sr 83%, F 17%"}, {"frequency_cm-1": 128, "symmetry": "Ag", "allowed_in": "Raman", "gruneisen_parameter": 0.8, "slope_cm-1_per_GPa": 1.5, "kinetic_energy_and_motion": "Sr 91%"}, {"frequency_cm-1": 131, "symmetry": "B2g", "allowed_in": "Raman", "gruneisen_parameter": 1.1, "slope_cm-1_per_GPa": 2.1, "kinetic_energy_and_motion": "Sr 63%, F 28%"}, {"frequency_cm-1": 137, "symmetry": "B1g", "allowed_in": "Raman", "gruneisen_parameter": 2.2, "slope_cm-1_per_GPa": 4.3, "kinetic_energy_and_motion": "Sr 92%"}, {"frequency_cm-1": 139, "symmetry": "B2u", "allowed_in": "infrared", "gruneisen_parameter": 1.8, "slope_cm-1_per_GPa": 3.6, "kinetic_energy_and_motion": "Sr 57%, F 39%"}, {"frequency_cm-1": 139, "symmetry": "B3g", "allowed_in": "Raman", "gruneisen_parameter": 2.7, "slope_cm-1_per_GPa": 5.4, "kinetic_energy_and_motion": "F 59%, Sr 37%"}, {"frequency_cm-1": 141, "symmetry": "Au", "allowed_in": "neither Raman nor infrared", "gruneisen_parameter": 1.6, "slope_cm-1_per_GPa": 3.2, "kinetic_energy_and_motion": "Sr 64%, F 35%"}, {"frequency_cm-1": 142, "symmetry": "Au", "allowed_in": "neither Raman nor infrared", "gruneisen_parameter": 1.4, "slope_cm-1_per_GPa": 3.0, "kinetic_energy_and_motion": "F 74%, Sr 26%"}, {"frequency_cm-1": 143, "symmetry": "B1g", "allowed_in": "Raman", "gruneisen_parameter": 1.1, "slope_cm-1_per_GPa": 2.2, "kinetic_energy_and_motion": "Sr 75%, F 23%"}, {"frequency_cm-1": 148, "symmetry": "B2g", "allowed_in": "Raman", "gruneisen_parameter": 1.9, "slope_cm-1_per_GPa": 4.1, "kinetic_energy_and_motion": "Sr 52%, F 45%"}, {"frequency_cm-1": 151, "symmetry": "Ag", "allowed_in": "Raman", "gruneisen_parameter": 1.8, "slope_cm-1_per_GPa": 4.0, "kinetic_energy_and_motion": "F 99%; turns AlF₆ groups"}, {"frequency_cm-1": 152, "symmetry": "B1u", "allowed_in": "infrared", "gruneisen_parameter": 1.5, "slope_cm-1_per_GPa": 3.4, "kinetic_energy_and_motion": "Sr 76%, F 24%"}, {"frequency_cm-1": 156, "symmetry": "B3g", "allowed_in": "Raman", "gruneisen_parameter": 1.6, "slope_cm-1_per_GPa": 3.7, "kinetic_energy_and_motion": "Sr 72%, F 28%"}, {"frequency_cm-1": 158, "symmetry": "B2u", "allowed_in": "infrared", "gruneisen_parameter": 1.4, "slope_cm-1_per_GPa": 3.3, "kinetic_energy_and_motion": "Sr 53%, F 40%"}, {"frequency_cm-1": 168, "symmetry": "Au", "allowed_in": "neither Raman nor infrared", "gruneisen_parameter": 1.1, "slope_cm-1_per_GPa": 2.7, "kinetic_energy_and_motion": "F 69%, Sr 21%; shifts AlF₆ groups"}, {"frequency_cm-1": 169, "symmetry": "B2u", "allowed_in": "infrared", "gruneisen_parameter": 2.5, "slope_cm-1_per_GPa": 6.1, "kinetic_energy_and_motion": "F 60%, Sr 39%"}, {"frequency_cm-1": 169, "symmetry": "B1u", "allowed_in": "infrared", "gruneisen_parameter": 0.6, "slope_cm-1_per_GPa": 1.4, "kinetic_energy_and_motion": "F 78%, Sr 21%"}, {"frequency_cm-1": 170, "symmetry": "B3u", "allowed_in": "infrared", "gruneisen_parameter": 2.65, "slope_cm-1_per_GPa": 6.6, "kinetic_energy_and_motion": "F 70%, Sr 28%"}, {"frequency_cm-1": 174, "symmetry": "B2g", "allowed_in": "Raman", "gruneisen_parameter": 2.47, "slope_cm-1_per_GPa": 6.3, "kinetic_energy_and_motion": "F 63%, Sr 35%"}, {"frequency_cm-1": 175, "symmetry": "B1g", "allowed_in": "Raman", "gruneisen_parameter": 0.93, "slope_cm-1_per_GPa": 2.4, "kinetic_energy_and_motion": "F 84%"}, {"frequency_cm-1": 182, "symmetry": "B3g", "allowed_in": "Raman", "gruneisen_parameter": 3.21, "slope_cm-1_per_GPa": 8.6, "kinetic_energy_and_motion": "F 50%, Sr 49%"}, {"frequency_cm-1": 184, "symmetry": "B1u", "allowed_in": "infrared", "gruneisen_parameter": 1.41, "slope_cm-1_per_GPa": 3.8, "kinetic_energy_and_motion": "F 51%, Sr 45%"}, {"frequency_cm-1": 186, "symmetry": "B3u", "allowed_in": "infrared", "gruneisen_parameter": 1.86, "slope_cm-1_per_GPa": 5.1, "kinetic_energy_and_motion": "Sr 69%, F 29%"}, {"frequency_cm-1": 190, "symmetry": "Ag", "allowed_in": "Raman", "gruneisen_parameter": 2.45, "slope_cm-1_per_GPa": 6.8, "kinetic_energy_and_motion": "F 61%, Sr 33%"}, {"frequency_cm-1": 193, "symmetry": "B2u", "allowed_in": "infrared", "gruneisen_parameter": 2.11, "slope_cm-1_per_GPa": 6.0, "kinetic_energy_and_motion": "Sr 50%, F 49%"}, {"frequency_cm-1": 196, "symmetry": "B3u", "allowed_in": "infrared", "gruneisen_parameter": 2.89, "slope_cm-1_per_GPa": 8.3, "kinetic_energy_and_motion": "F 79%, Sr 15%"}, {"frequency_cm-1": 196, "symmetry": "B1g", "allowed_in": "Raman", "gruneisen_parameter": 1.73, "slope_cm-1_per_GPa": 5.0, "kinetic_energy_and_motion": "F 95%"}, {"frequency_cm-1": 197, "symmetry": "B2g", "allowed_in": "Raman", "gruneisen_parameter": 2.07, "slope_cm-1_per_GPa": 6.0, "kinetic_energy_and_motion": "Sr 61%, F 36%"}, {"frequency_cm-1": 201, "symmetry": "Ag", "allowed_in": "Raman", "gruneisen_parameter": 1.92, "slope_cm-1_per_GPa": 5.6, "kinetic_energy_and_motion": "F 98%"}, {"frequency_cm-1": 201, "symmetry": "B2u", "allowed_in": "infrared", "gruneisen_parameter": 2.61, "slope_cm-1_per_GPa": 7.7, "kinetic_energy_and_motion": "F 87%"}, {"frequency_cm-1": 203, "symmetry": "B3g", "allowed_in": "Raman", "gruneisen_parameter": 1.78, "slope_cm-1_per_GPa": 5.3, "kinetic_energy_and_motion": "F 77%"}, {"frequency_cm-1": 205, "symmetry": "Au", "allowed_in": "neither Raman nor infrared", "gruneisen_parameter": 1.61, "slope_cm-1_per_GPa": 4.8, "kinetic_energy_and_motion": "F 97%"}, {"frequency_cm-1": 207, "symmetry": "B2g", "allowed_in": "Raman", "gruneisen_parameter": 1.65, "slope_cm-1_per_GPa": 5.0, "kinetic_energy_and_motion": "F 77%, Sr 21%"}, {"frequency_cm-1": 208, "symmetry": "B3u", "allowed_in": "infrared", "gruneisen_parameter": 2.3, "slope_cm-1_per_GPa": 7.0, "kinetic_energy_and_motion": "F 65%, Sr 31%"}, {"frequency_cm-1": 211, "symmetry": "B1g", "allowed_in": "Raman", "gruneisen_parameter": 1.17, "slope_cm-1_per_GPa": 3.6, "kinetic_energy_and_motion": "F 85%"}, {"frequency_cm-1": 211, "symmetry": "B1u", "allowed_in": "infrared", "gruneisen_parameter": 2.42, "slope_cm-1_per_GPa": 7.5, "kinetic_energy_and_motion": "F 99%"}, {"frequency_cm-1": 213, "symmetry": "B3g", "allowed_in": "Raman", "gruneisen_parameter": 2.03, "slope_cm-1_per_GPa": 6.3, "kinetic_energy_and_motion": "F 59%, Sr 40%"}, {"frequency_cm-1": 224, "symmetry": "B2u", "allowed_in": "infrared", "gruneisen_parameter": 2.19, "slope_cm-1_per_GPa": 7.2, "kinetic_energy_and_motion": "F 72%, Sr 25%"}, {"frequency_cm-1": 225, "symmetry": "B3g", "allowed_in": "Raman", "gruneisen_parameter": 1.45, "slope_cm-1_per_GPa": 4.8, "kinetic_energy_and_motion": "F 96%"}, {"frequency_cm-1": 226, "symmetry": "B2g", "allowed_in": "Raman", "gruneisen_parameter": 1.62, "slope_cm-1_per_GPa": 5.3, "kinetic_energy_and_motion": "F 77%, Sr 17%"}, {"frequency_cm-1": 231, "symmetry": "B3u", "allowed_in": "infrared", "gruneisen_parameter": 1.44, "slope_cm-1_per_GPa": 4.9, "kinetic_energy_and_motion": "F 91%"}, {"frequency_cm-1": 231, "symmetry": "Ag", "allowed_in": "Raman", "gruneisen_parameter": 1.1, "slope_cm-1_per_GPa": 3.7, "kinetic_energy_and_motion": "F 96%; bends AlF₆ groups"}, {"frequency_cm-1": 233, "symmetry": "B2u", "allowed_in": "infrared", "gruneisen_parameter": 1.76, "slope_cm-1_per_GPa": 6.0, "kinetic_energy_and_motion": "F 80%, Sr 16%"}, {"frequency_cm-1": 235, "symmetry": "Au", "allowed_in": "neither Raman nor infrared", "gruneisen_parameter": 1.5, "slope_cm-1_per_GPa": 5.1, "kinetic_energy_and_motion": "F 99%; bends AlF₆ groups"}, {"frequency_cm-1": 236, "symmetry": "B2g", "allowed_in": "Raman", "gruneisen_parameter": 2.37, "slope_cm-1_per_GPa": 8.2, "kinetic_energy_and_motion": "F 74%, Sr 23%"}, {"frequency_cm-1": 238, "symmetry": "B3u", "allowed_in": "infrared", "gruneisen_parameter": 1.35, "slope_cm-1_per_GPa": 4.7, "kinetic_energy_and_motion": "F 92%"}, {"frequency_cm-1": 240, "symmetry": "B1g", "allowed_in": "Raman", "gruneisen_parameter": 0.97, "slope_cm-1_per_GPa": 3.4, "kinetic_energy_and_motion": "F 95%; bends AlF₆ groups"}, {"frequency_cm-1": 244, "symmetry": "B1u", "allowed_in": "infrared", "gruneisen_parameter": 1.14, "slope_cm-1_per_GPa": 4.1, "kinetic_energy_and_motion": "F 91%"}, {"frequency_cm-1": 246, "symmetry": "B3g", "allowed_in": "Raman", "gruneisen_parameter": 1.53, "slope_cm-1_per_GPa": 5.5, "kinetic_energy_and_motion": "F 90%"}, {"frequency_cm-1": 248, "symmetry": "Ag", "allowed_in": "Raman", "gruneisen_parameter": 1.15, "slope_cm-1_per_GPa": 4.2, "kinetic_energy_and_motion": "F 93%; bends AlF₆ groups"}, {"frequency_cm-1": 250, "symmetry": "B2u", "allowed_in": "infrared", "gruneisen_parameter": 1.47, "slope_cm-1_per_GPa": 5.4, "kinetic_energy_and_motion": "F 86%"}, {"frequency_cm-1": 256, "symmetry": "B2g", "allowed_in": "Raman", "gruneisen_parameter": 1.67, "slope_cm-1_per_GPa": 6.3, "kinetic_energy_and_motion": "F 90%"}, {"frequency_cm-1": 258, "symmetry": "Au", "allowed_in": "neither Raman nor infrared", "gruneisen_parameter": 0.8, "slope_cm-1_per_GPa": 3.0, "kinetic_energy_and_motion": "F 99%; bends AlF₆ groups"}, {"frequency_cm-1": 259, "symmetry": "B1u", "allowed_in": "infrared", "gruneisen_parameter": 1.21, "slope_cm-1_per_GPa": 4.6, "kinetic_energy_and_motion": "F 95%"}, {"frequency_cm-1": 263, "symmetry": "B2u", "allowed_in": "infrared", "gruneisen_parameter": 1.63, "slope_cm-1_per_GPa": 6.3, "kinetic_energy_and_motion": "F 91%; bends AlF₆ groups"}, {"frequency_cm-1": 267, "symmetry": "B3u", "allowed_in": "infrared", "gruneisen_parameter": 1.55, "slope_cm-1_per_GPa": 6.0, "kinetic_energy_and_motion": "F 92%; bends AlF₆ groups"}, {"frequency_cm-1": 269, "symmetry": "Ag", "allowed_in": "Raman", "gruneisen_parameter": 1.26, "slope_cm-1_per_GPa": 5.0, "kinetic_energy_and_motion": "F 98%"}, {"frequency_cm-1": 272, "symmetry": "B1g", "allowed_in": "Raman", "gruneisen_parameter": 1.36, "slope_cm-1_per_GPa": 5.4, "kinetic_energy_and_motion": "F 88%"}, {"frequency_cm-1": 273, "symmetry": "B3g", "allowed_in": "Raman", "gruneisen_parameter": 1.39, "slope_cm-1_per_GPa": 5.5, "kinetic_energy_and_motion": "F 91%; bends AlF₆ groups"}, {"frequency_cm-1": 273, "symmetry": "B2g", "allowed_in": "Raman", "gruneisen_parameter": 1.48, "slope_cm-1_per_GPa": 5.9, "kinetic_energy_and_motion": "F 91%; bends AlF₆ groups"}, {"frequency_cm-1": 283, "symmetry": "Au", "allowed_in": "neither Raman nor infrared", "gruneisen_parameter": 1.2, "slope_cm-1_per_GPa": 5.0, "kinetic_energy_and_motion": "F 99%"}, {"frequency_cm-1": 284, "symmetry": "B1u", "allowed_in": "infrared", "gruneisen_parameter": 1.15, "slope_cm-1_per_GPa": 4.8, "kinetic_energy_and_motion": "F 97%"}, {"frequency_cm-1": 293, "symmetry": "B1g", "allowed_in": "Raman", "gruneisen_parameter": 1.1, "slope_cm-1_per_GPa": 4.7, "kinetic_energy_and_motion": "F 96%"}, {"frequency_cm-1": 294, "symmetry": "Ag", "allowed_in": "Raman", "gruneisen_parameter": 1.34, "slope_cm-1_per_GPa": 5.8, "kinetic_energy_and_motion": "F 97%"}, {"frequency_cm-1": 300, "symmetry": "B3u", "allowed_in": "infrared", "gruneisen_parameter": 0.39, "slope_cm-1_per_GPa": 1.7, "kinetic_energy_and_motion": "F 99%; bends AlF₆ groups"}, {"frequency_cm-1": 304, "symmetry": "Au", "allowed_in": "neither Raman nor infrared", "gruneisen_parameter": 1.06, "slope_cm-1_per_GPa": 4.7, "kinetic_energy_and_motion": "F 79%, Sr 16%"}, {"frequency_cm-1": 313, "symmetry": "B2u", "allowed_in": "infrared", "gruneisen_parameter": 0.4, "slope_cm-1_per_GPa": 1.9, "kinetic_energy_and_motion": "F 97%; bends AlF₆ groups"}, {"frequency_cm-1": 324, "symmetry": "B3g", "allowed_in": "Raman", "gruneisen_parameter": 0.54, "slope_cm-1_per_GPa": 2.6, "kinetic_energy_and_motion": "F 99%; bends AlF₆ groups"}, {"frequency_cm-1": 332, "symmetry": "B2g", "allowed_in": "Raman", "gruneisen_parameter": 0.45, "slope_cm-1_per_GPa": 2.2, "kinetic_energy_and_motion": "F 99%; bends AlF₆ groups"}, {"frequency_cm-1": 337, "symmetry": "B1u", "allowed_in": "infrared", "gruneisen_parameter": 0.9, "slope_cm-1_per_GPa": 4.4, "kinetic_energy_and_motion": "F 99%; bends AlF₆ groups"}, {"frequency_cm-1": 341, "symmetry": "Ag", "allowed_in": "Raman", "gruneisen_parameter": 0.8, "slope_cm-1_per_GPa": 4.0, "kinetic_energy_and_motion": "F 100%; bends AlF₆ groups"}, {"frequency_cm-1": 341, "symmetry": "B1g", "allowed_in": "Raman", "gruneisen_parameter": 0.77, "slope_cm-1_per_GPa": 3.8, "kinetic_energy_and_motion": "F 99%; bends AlF₆ groups"}, {"frequency_cm-1": 353, "symmetry": "Au", "allowed_in": "neither Raman nor infrared", "gruneisen_parameter": 0.96, "slope_cm-1_per_GPa": 5.0, "kinetic_energy_and_motion": "F 99%; bends AlF₆ groups"}, {"frequency_cm-1": 356, "symmetry": "Au", "allowed_in": "neither Raman nor infrared", "gruneisen_parameter": 0.96, "slope_cm-1_per_GPa": 5.0, "kinetic_energy_and_motion": "F 93%; bends AlF₆ groups"}, {"frequency_cm-1": 356, "symmetry": "B1g", "allowed_in": "Raman", "gruneisen_parameter": 0.93, "slope_cm-1_per_GPa": 4.8, "kinetic_energy_and_motion": "F 96%; bends AlF₆ groups"}, {"frequency_cm-1": 366, "symmetry": "Ag", "allowed_in": "Raman", "gruneisen_parameter": 0.98, "slope_cm-1_per_GPa": 5.2, "kinetic_energy_and_motion": "F 100%; bends AlF₆ groups"}, {"frequency_cm-1": 369, "symmetry": "B1u", "allowed_in": "infrared", "gruneisen_parameter": 0.74, "slope_cm-1_per_GPa": 4.0, "kinetic_energy_and_motion": "F 97%; bends AlF₆ groups"}, {"frequency_cm-1": 381, "symmetry": "B3u", "allowed_in": "infrared", "gruneisen_parameter": 0.35, "slope_cm-1_per_GPa": 1.9, "kinetic_energy_and_motion": "F 72%, Al 26%; bends AlF₆ groups"}, {"frequency_cm-1": 389, "symmetry": "B2u", "allowed_in": "infrared", "gruneisen_parameter": 0.51, "slope_cm-1_per_GPa": 2.9, "kinetic_energy_and_motion": "F 79%, Al 18%; bends AlF₆ groups"}, {"frequency_cm-1": 393, "symmetry": "B3g", "allowed_in": "Raman", "gruneisen_parameter": 0.38, "slope_cm-1_per_GPa": 2.1, "kinetic_energy_and_motion": "F 73%, Al 22%; bends AlF₆ groups"}, {"frequency_cm-1": 400, "symmetry": "Ag", "allowed_in": "Raman", "gruneisen_parameter": 0.86, "slope_cm-1_per_GPa": 5.0, "kinetic_energy_and_motion": "F 97%; stretches Al–F antisymmetrically"}, {"frequency_cm-1": 400, "symmetry": "B2g", "allowed_in": "Raman", "gruneisen_parameter": 0.58, "slope_cm-1_per_GPa": 3.4, "kinetic_energy_and_motion": "F 83%; bends AlF₆ groups"}, {"frequency_cm-1": 400, "symmetry": "B3g", "allowed_in": "Raman", "gruneisen_parameter": 0.56, "slope_cm-1_per_GPa": 3.2, "kinetic_energy_and_motion": "F 82%, Al 16%; bends AlF₆ groups"}, {"frequency_cm-1": 402, "symmetry": "B1g", "allowed_in": "Raman", "gruneisen_parameter": 1.03, "slope_cm-1_per_GPa": 6.0, "kinetic_energy_and_motion": "F 99%; stretches Al–F antisymmetrically"}, {"frequency_cm-1": 402, "symmetry": "B2g", "allowed_in": "Raman", "gruneisen_parameter": 0.57, "slope_cm-1_per_GPa": 3.3, "kinetic_energy_and_motion": "F 80%, Al 17%; bends AlF₆ groups"}, {"frequency_cm-1": 406, "symmetry": "B3u", "allowed_in": "infrared", "gruneisen_parameter": 0.59, "slope_cm-1_per_GPa": 3.5, "kinetic_energy_and_motion": "F 79%, Al 19%; bends AlF₆ groups"}, {"frequency_cm-1": 411, "symmetry": "B2u", "allowed_in": "infrared", "gruneisen_parameter": 0.66, "slope_cm-1_per_GPa": 4.0, "kinetic_energy_and_motion": "F 80%, Al 16%; bends AlF₆ groups"}, {"frequency_cm-1": 412, "symmetry": "B1u", "allowed_in": "infrared", "gruneisen_parameter": 0.52, "slope_cm-1_per_GPa": 3.1, "kinetic_energy_and_motion": "F 77%, Al 22%; bends AlF₆ groups"}, {"frequency_cm-1": 425, "symmetry": "B3g", "allowed_in": "Raman", "gruneisen_parameter": 1.04, "slope_cm-1_per_GPa": 6.5, "kinetic_energy_and_motion": "F 96%; stretches Al–F antisymmetrically"}, {"frequency_cm-1": 428, "symmetry": "B3u", "allowed_in": "infrared", "gruneisen_parameter": 1.07, "slope_cm-1_per_GPa": 6.7, "kinetic_energy_and_motion": "F 99%; stretches Al–F antisymmetrically"}, {"frequency_cm-1": 428, "symmetry": "B1g", "allowed_in": "Raman", "gruneisen_parameter": 0.63, "slope_cm-1_per_GPa": 3.9, "kinetic_energy_and_motion": "F 87%; bends AlF₆ groups"}, {"frequency_cm-1": 429, "symmetry": "Au", "allowed_in": "neither Raman nor infrared", "gruneisen_parameter": 0.69, "slope_cm-1_per_GPa": 4.3, "kinetic_energy_and_motion": "F 88%; bends AlF₆ groups"}, {"frequency_cm-1": 432, "symmetry": "Ag", "allowed_in": "Raman", "gruneisen_parameter": 0.63, "slope_cm-1_per_GPa": 4.0, "kinetic_energy_and_motion": "F 79%, Al 20%; bends AlF₆ groups"}, {"frequency_cm-1": 437, "symmetry": "B1u", "allowed_in": "infrared", "gruneisen_parameter": 0.93, "slope_cm-1_per_GPa": 5.9, "kinetic_energy_and_motion": "F 96%; stretches Al–F antisymmetrically"}, {"frequency_cm-1": 441, "symmetry": "Au", "allowed_in": "neither Raman nor infrared", "gruneisen_parameter": 0.82, "slope_cm-1_per_GPa": 5.3, "kinetic_energy_and_motion": "F 94%; stretches Al–F antisymmetrically"}, {"frequency_cm-1": 443, "symmetry": "B2g", "allowed_in": "Raman", "gruneisen_parameter": 1.02, "slope_cm-1_per_GPa": 6.6, "kinetic_energy_and_motion": "F 91%; stretches Al–F antisymmetrically"}, {"frequency_cm-1": 445, "symmetry": "B2u", "allowed_in": "infrared", "gruneisen_parameter": 1.1, "slope_cm-1_per_GPa": 7.1, "kinetic_energy_and_motion": "F 96%; stretches Al–F antisymmetrically"}, {"frequency_cm-1": 545, "symmetry": "B3u", "allowed_in": "infrared", "gruneisen_parameter": 0.81, "slope_cm-1_per_GPa": 6.5, "kinetic_energy_and_motion": "Al 58%, F 42%; stretches Al–F antisymmetrically"}, {"frequency_cm-1": 549, "symmetry": "B3g", "allowed_in": "Raman", "gruneisen_parameter": 0.85, "slope_cm-1_per_GPa": 6.8, "kinetic_energy_and_motion": "Al 58%, F 42%; stretches Al–F antisymmetrically"}, {"frequency_cm-1": 553, "symmetry": "B2u", "allowed_in": "infrared", "gruneisen_parameter": 0.79, "slope_cm-1_per_GPa": 6.4, "kinetic_energy_and_motion": "Al 61%, F 38%; stretches Al–F antisymmetrically"}, {"frequency_cm-1": 557, "symmetry": "B2g", "allowed_in": "Raman", "gruneisen_parameter": 0.84, "slope_cm-1_per_GPa": 6.8, "kinetic_energy_and_motion": "Al 60%, F 40%; stretches Al–F antisymmetrically"}, {"frequency_cm-1": 563, "symmetry": "B1u", "allowed_in": "infrared", "gruneisen_parameter": 0.59, "slope_cm-1_per_GPa": 4.8, "kinetic_energy_and_motion": "F 96%; stretches Al–F"}, {"frequency_cm-1": 569, "symmetry": "B1g", "allowed_in": "Raman", "gruneisen_parameter": 0.66, "slope_cm-1_per_GPa": 5.4, "kinetic_energy_and_motion": "F 99%; stretches Al–F symmetrically"}, {"frequency_cm-1": 573, "symmetry": "Ag", "allowed_in": "Raman", "gruneisen_parameter": 0.65, "slope_cm-1_per_GPa": 5.4, "kinetic_energy_and_motion": "F 96%; stretches Al–F symmetrically"}, {"frequency_cm-1": 574, "symmetry": "Au", "allowed_in": "neither Raman nor infrared", "gruneisen_parameter": 0.71, "slope_cm-1_per_GPa": 6.0, "kinetic_energy_and_motion": "F 97%; stretches Al–F symmetrically"}, {"frequency_cm-1": 607, "symmetry": "B3u", "allowed_in": "infrared", "gruneisen_parameter": 0.85, "slope_cm-1_per_GPa": 7.5, "kinetic_energy_and_motion": "Al 57%, F 43%; stretches Al–F antisymmetrically"}, {"frequency_cm-1": 609, "symmetry": "B3g", "allowed_in": "Raman", "gruneisen_parameter": 0.82, "slope_cm-1_per_GPa": 7.3, "kinetic_energy_and_motion": "Al 58%, F 41%; stretches Al–F antisymmetrically"}, {"frequency_cm-1": 624, "symmetry": "B2u", "allowed_in": "infrared", "gruneisen_parameter": 0.89, "slope_cm-1_per_GPa": 8.1, "kinetic_energy_and_motion": "Al 56%, F 44%; stretches Al–F antisymmetrically"}, {"frequency_cm-1": 624, "symmetry": "B1u", "allowed_in": "infrared", "gruneisen_parameter": 0.92, "slope_cm-1_per_GPa": 8.4, "kinetic_energy_and_motion": "Al 52%, F 47%; stretches Al–F antisymmetrically"}, {"frequency_cm-1": 625, "symmetry": "B2g", "allowed_in": "Raman", "gruneisen_parameter": 0.86, "slope_cm-1_per_GPa": 7.9, "kinetic_energy_and_motion": "Al 57%, F 43%; stretches Al–F antisymmetrically"}, {"frequency_cm-1": 656, "symmetry": "Ag", "allowed_in": "Raman", "gruneisen_parameter": 0.88, "slope_cm-1_per_GPa": 8.4, "kinetic_energy_and_motion": "Al 53%, F 47%; stretches Al–F antisymmetrically"}, {"frequency_cm-1": 671, "symmetry": "B1g", "allowed_in": "Raman", "gruneisen_parameter": 0.8, "slope_cm-1_per_GPa": 7.9, "kinetic_energy_and_motion": "Al 58%, F 41%; stretches Al–F antisymmetrically"}, {"frequency_cm-1": 674, "symmetry": "Au", "allowed_in": "neither Raman nor infrared", "gruneisen_parameter": 0.77, "slope_cm-1_per_GPa": 7.6, "kinetic_energy_and_motion": "Al 55%, F 44%; stretches Al–F antisymmetrically"}], "bulk_modulus_GPa": 69, "percent_change_of_axes_for_1_percent_of_volume": {"a": 0.41, "b": 0.2, "c": 0.39}}, "structure": {"origin_choice": 2, "cell": {"a": 7.457, "b": 12.487, "c": 14.084}, "sites": [["Sr", "4a", 0, 0.25, 0.25], ["Sr", "8g", 0, 0.25, 0.5332], ["Sr", "8h", 0.25, 0, 0.1221], ["Al", "8h", 0.25, 0, 0.3711], ["F", "16i", 0.0494, 0.0838, 0.8715], ["F", "16i", 0.1479, 0.081, 0.4623], ["F", "16i", 0.164, 0.0841, 0.2792], ["F", "16i", 0.1907, 0.1979, 0.1038]], "relaxed_in": "r²SCAN", "starting_structure": "a measured one from the Crystallography Open Database"}, "ground_state": {"method": "r²SCAN", "program": "dft", "energy_above_hull_meV_per_atom": 0, "magnetic_order": "none"}, "notes_on_the_results": {"notes": ["The lowest frequency is too near zero to tell whether the crystal would distort, since for such a vibration a real one under 28 cm⁻¹ can't be told from an imaginary one.", "Its harmonic spectrum, by frozen waves, has a mode of 18i cm⁻¹ at Γ, so the crystal may distort at 0 K, and all of this is for the undistorted structure."]}, "run_times": {"this_property": ["r²SCAN relaxation in a fixed cell, 6 runs (46 atoms, 75 k-points): from 29 s (2 steps) to 64 s (4 steps) on 16 vCPUs (AMD EPYC), summing to 4.5 min.", "r²SCAN DFPT Γ-point phonons with their ground state, 3 runs (46 atoms, 18 k-points): 78 s to 4.3 min each on 16 vCPUs, summing to 7.4 min.", "Together these used 3.2 vCPU-hours."]}}